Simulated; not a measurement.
{"formula": "Ca2Pb3(AsO4)3Cl", "space_group": "P6_3/m", "property": "refractive index and optical absorption", "method": {"name": "r²SCAN by independent particles, moved to HSE06's gap, without excitons, local fields, phonons or spin–orbit coupling", "program": "dft", "known_error": "In our tests on 54 crystals with direct gaps over 1.2 eV, it missed the refractive index measured below the gap by 3% on average, while Abbe numbers were about a quarter too high, and absorption near the edge was often only half the measured."}, "notes": ["If p, d or f levels of Pb form a band edge, spin–orbit coupling mixes them, which can brighten a weak or forbidden transition, though not one that parity forbids, and can shrink the spread between polarisations.", "The onsets share the error of HSE06's gap. In our tests on ten halides of Tl or Pb, HSE06 without spin–orbit coupling missed the measured gap by 0.3 eV on average, either way.", "In our tests on five halides of Tl or Pb, HSE06's gap with the coupling was 0.4 to 1.0 eV narrower than the measured one.", "The remaining notes are on the crystal's structure and ground state.", "The gap in r²SCAN is typically 20 to 30% too narrow, by our tests.", "With spin–orbit coupling a gap in r²SCAN is usually too narrow, so it needn't be nearer the real one than the gap without."], "caution": "Some of these results are doubtful; see the notes after them.", "values": {"refractive_index_at_long_wavelengths": 1.96, "electronic_permittivity": 3.85, "refractive_index_at_589_nm": 2.01, "refractive_index_at_589_nm_by_polarisation": {"across c": 2.0, "along c": 2.02}, "birefringence_at_long_wavelengths": 0.014, "birefringence_at_589_nm": 0.016, "abbe_number": 30, "onset_of_direct_absorption_at_1_per_μm_eV": 4.87, "onset_above_band_gap_eV": 0.15, "onset_of_direct_absorption_at_10_per_μm_eV": 5.18, "direct_absorption_at_589_nm_per_μm": 0, "efficiency_of_an_ideal_solar_cell_0.5_μm_thick_by_direct_absorption_percent": 0.0}, "measured": ["Measured: refractive index 2.01 (hedyphane, single crystal, at 589 nm, along c, natural Sr-bearing sample).", "Measured: refractive index 2.03 (hedyphane, single crystal, at 589 nm, in the basal plane, natural Sr-bearing sample).", "Measured: size of the birefringence 0.01 (hedyphane, single crystal, at 589 nm)."], "structure": {"cell": {"a": 10.224, "c": 7.109}, "sites": [["Ca", "4f", "1/3", "2/3", 0.0067], ["Pb", "6h", 0.2612, 0.0238, 0.25], ["As", "6h", 0.4232, 0.392, 0.25], ["O", "6h", 0.1525, 0.6293, 0.25], ["O", "6h", 0.5298, 0.1455, 0.25], ["O", "12i", 0.0889, 0.3655, 0.5603], ["Cl", "2b", 0, 0, 0]], "relaxed_in": "r²SCAN", "starting_structure": "a calculated one from the Materials Project"}, "ground_state": {"method": "r²SCAN", "program": "dft", "energy_above_hull_meV_per_atom": 0, "magnetic_order": "none"}, "notes_on_the_results": {"notes": ["Every transition is moved up by 0.71 eV, which makes the least direct gap 4.87 eV, as in HSE06. The band gap in HSE06 is 4.71 eV, and without phonons nothing is absorbed between the two.", "The transition across r²SCAN's least direct gap, at M, is weak: its Kane energy 2|p|²/m is 0.75 eV, as a mean over polarisations (1.1 across c and 0.00 along c). The first transition at that point whose mean Kane energy is 1 eV or more lies 0.91 eV higher.", "Some polarisation reaches 1 per μm at 4.87 eV, and at 5.04 eV all of them do, a spread of 0.18 eV. By axis, it is first reached at 4.87 eV across c and 5.04 eV along c.", "Up to 12 eV, the mean ε₂, smoothed by 0.1 eV, has a peak of 6.5 at 7.0 eV.", "Spin–orbit coupling, which is left out, narrows the least direct gap by 0.47 eV, and may move the onsets by as much.", "The remaining notes are on the crystal's structure and ground state.", "The ground state's band edges weren't searched for again with spin–orbit coupling, so its gap with that may be too wide."]}, "run_times": {"this_property": ["HSE06 single point with band energies (42 atoms, 12 k-points, bands at 4 k-points): 68 s on 16 vCPUs (AMD EPYC).", "r²SCAN single point with independent-particle optics (42 atoms, 36 k-points, 339 bands, k·p interpolation between the k-points): 3.5 min on 4 vCPUs (AMD EPYC).", "r²SCAN single point with independent-particle optics (42 atoms, 36 k-points, 1 k-point for the optics, 95 empty bands): 28 s on 16 vCPUs (AMD EPYC).", "Together these used 39 vCPU-minutes."]}}